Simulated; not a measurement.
{"formula": "MnWO4", "space_group": "P2/c", "property": "the electronic and static permittivities, Born charges and optical vibrations at Γ", "method": {"name": "the dielectric response, starting from the crystal as relaxed in PBE+U (U = 3.9 eV on Mn and 6.2 eV on W)", "program": "our DFT code", "run_in": "PBE+U", "as_run": ["Our DFT code calculated the response to a field and the vibrations at Γ by perturbation theory in PBE+U, for the relaxed crystal, in its magnetic order."], "by_quantity": ["birefringence: PBE+U, of the electrons alone, at long wavelengths; in size", "refractive index: PBE+U, of the electrons alone, at long wavelengths"], "in_general": "Perturbation theory gives the electronic permittivity and, except in most magnets, the Born charges. Where it can't take the ground state's functional, another stands in. Harmonic vibrations give the ions' part. Against measurements, r²SCAN's electronic permittivity was typically 5% off (HSE06's 2%), at worst 31% high or 66% low, and the top frequency 3%. Across 120 crystals, r²SCAN's static permittivity was typically 4% off below 20, and 21% above. Our DFT code gives the electrons' response and force constants. A repeat uses VASP. Our own scripts take slopes where runs give only forces or Berry phases, impose symmetry and sum rules, find the modes, and apply Gonze and Lee's formulas."}, "notes": ["Our DFT code calculated the response to a field and the vibrations at Γ by perturbation theory in PBE+U, for the relaxed crystal, in its magnetic order."], "values": {"electronic_permittivity": 4.92, "static_permittivity": 17.2, "refractive_index": 2.218, "birefringence": 0.165, "lowest_optical_vibration_at_Γ_in_cm⁻¹": 82, "highest_vibration_at_Γ_without_the_longitudinal_shift_in_cm⁻¹": 850, "highest_vibration_at_Γ_with_the_longitudinal_shift_in_cm⁻¹": 858}, "structure": {"cell": {"a": 4.895, "b": 5.866, "c": 5.059, "beta": 91.27}, "sites": [["Mn", "2e", 0, 0.1828, 0.25], ["W", "2f", 0.5, 0.6776, 0.25], ["O", "4g", 0.2494, 0.13, 0.6064], ["O", "4g", 0.2924, 0.3971, 0.0578]], "relaxed_in": "PBE+U (U = 3.9 eV on Mn and 6.2 eV on W)", "starting_structure": "a measured one from the Crystallography Open Database"}, "notes_on_the_results": {"notes": ["Electronic permittivity ε∞, with the ions held: 4.61 along b, and from 4.79 to 5.35 in the plane of a and c, with a mean of 4.92. Well below the gap and above the vibrations, the mean gives a refractive index of 2.218, and the birefringence is 0.165.", "Born charges in e, as means over directions: Mn +2.90 (principal values +2.65, +2.65 and +3.40), W +6.07 (principal values +5.11, +5.70 and +7.39), O1 −2.15 (principal values −4.06, −1.43 and −0.96), O2 −2.33 (principal values −3.76, −2.25 and −0.98).", "Static permittivity, with the ions free and the cell held: 14.5 along b, and from 16.4 to 20.7 in the plane of a and c, with a mean of 17.2. Of the 12.3 that the ions add to the mean, 2.90 comes from the vibration at 251 cm⁻¹ (kinetic energy 78% O and 20% Mn), 1.71 from that at 153 cm⁻¹ (81% Mn and 13% W) and 1.43 from that at 178 cm⁻¹ (76% Mn, 13% O and 11% W). The lowest vibration that adds 0.1 or more is at 140 cm⁻¹ (46% O and 45% Mn), and adds 1.32. The polar vibrations' mean frequency, weighted by what each adds and taken over inverse squares, is 212 cm⁻¹.", "Optical vibrations at Γ, without the longitudinal shift, run from 82 to 850 cm⁻¹, and number 33. The lowest one's kinetic energy is 80% W and 12% Mn, and the highest one's 96% O. With the field that a long polar wave brings, the highest frequency in any direction is 858 cm⁻¹."]}, "run_times": {"this_calculation": ["Our DFT code, PBE+U DFPT Γ-point phonons, permittivity and Born charges with their ground state (12 atoms, 72 k-points, 288-point k-mesh for the field's response in a reduced basis, spin-polarised): 4.2 min on 16 vCPUs (Intel Xeon)."]}}